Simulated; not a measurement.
{"material": "amorphous SiO₂/largely crystalline HfO₂ with an oxide layer of 75% Tc and 25% Be", "family": "dipole layers between amorphous silica and largely crystalline hafnia", "design": {"dopant": "Be", "codopant": "Tc", "share": 75}, "added_cations_1e14_per_cm2": {"Be": 1.81, "Tc": 5.44}, "method": "Learned potentials made this structure. NEP89 quenched the two films, and PET-MAD relaxed them, and then, with every mass set to 25 u, melted the middle of the stack at 5000 K, held it at 3200 K for 4.5 ps, cooled it to 1400 K in 9 ps and then to 100 K, and relaxed it. r²SCAN at 500 eV (PAW, Γ point, dipole correction) then relaxed it for up to 12 steps, towards 0.12 eV/Å. Atoms tagged 0 stayed where the potentials put them, and those tagged 2 moved as one body. The undoped stacks' and crystalline oxides' values were calculated beforehand in the DFT code, with the same PAW files. A threshold shift is the vacuum step of a blank, which is the same stack with a layer of HfO₂, less this stack's. In trials with Tc alone, no chain of bonds joined the silica to the hafnia in 8 of 11 cells. The shift of such a cell is that of two separate faces with the oxide between them, and not of a bonded gate stack.", "check_against_measurements": "This method missed its check: for six elements, differences between mean shifts were 0.32 V off, where 0.25 was allowed and predicting no change gives 0.44. That supports a large change's direction, and not its size. The other quantities are unchecked. No measured shift was compared for Be. No measured shift was compared for Tc.", "limits": "There is no silicon channel, gate metal or fixed charge, and the layer was put at the interface by hand. The potentials have no explicit long-range electrostatics. PET-MAD's energies favour large dipoles more than r²SCAN's do, so it probably exaggerates differences between layers. The slab's free faces can set its gap. The melt's height is fixed by an assumed volume for each oxide, which the added thickness mostly repeats.", "note": "This is one small glass. Its step scatters from glass to glass by 0.6 to 1.2 V, depending on the layer, so only the mean of many is a prediction. A state's shares are as the DFT code divides it among the atoms, and another division would give other shares.", "zero_of_the_shifts": "The blank only adds HfO₂ to HfO₂, which should shift nothing, yet its vacuum step lies 0.26 ± 0.05 V from that of the stack with no layer, for an unknown cause. So the zero of these shifts is unsure by about that much, and those from the blank were mostly more negative than the measured ones.", "r2SCAN": {"vacuum_step_hafnia_less_silica_eV": -0.217, "slab_gap_eV": 0.498, "highest_filled_state_shares": {"O": 0.96, "Si": 0.0, "Hf": 0.04, "Tc": 0.0, "Be": 0.0}, "lowest_empty_state_shares": {"O": 0.5, "Si": 0.01, "Hf": 0.0, "Tc": 0.48, "Be": 0.0}, "threshold_shift_V": -2.169, "largest_force_left_eV_per_angstrom": 0.354, "dopants": {"Be": {"effective_coordination_number": 2.8, "oxygen_bond_angstrom": 1.525, "share_of_its_oxygens_on_Si": 0.33, "share_of_its_oxygens_on_Hf": 0.33}, "Tc": {"effective_coordination_number": 4.07, "oxygen_bond_angstrom": 1.74, "share_of_its_oxygens_on_Si": 0.11, "share_of_its_oxygens_on_Hf": 0.37}}, "Si_O_Si_bridges": 45, "oxygens_on_one_Si": 6, "O_O_bonds": 0}, "structure_from_the_learned_potentials": {"cell_angstrom": [10.5, 10.5, 31.0], "elements": "O Si Si Si O O O Si O O O Si Si O Si O Si Si Si O Si O O Si O O O Si Si O O O O O Si O O Si O O Si O O O O Si O O Si O O O O Si O Si O O O Si Si O O Si O O O O O O O O Hf O O Hf O O O O Hf O O Hf Hf O Hf O O O Hf O Hf O O O O O Hf O Hf O O O Hf O O Hf O O Hf Hf O O Hf O O O O Hf Hf O O O O Hf O Hf O O Hf O O O Hf O O O Hf O Hf O O Hf Tc Tc O Tc O O O O O O O O Be O O O O Tc O O O Tc O O Be O O O Tc O O", "tags": "1110001111100100011011100101100111000101100000110010101100000111001000012121221112122112221111122121211122121111212222112211112222121122222211211111111111111111111111111111111", "positions_angstrom": [[2.168, 4.774, 11.481], [3.631, 5.102, 10.871], [6.406, 7.353, 9.034], [1.159, 3.825, 5.831], [6.919, 7.622, 5.847], [6.469, 1.469, 6.068], [0.063, 4.198, 9.798], [9.068, 4.947, 12.926], [5.248, 7.794, 15.194], [7.958, 10.128, 10.748], [1.271, 10.298, 10.612], [8.874, 3.632, 6.157], [10.361, 4.846, 8.332], [3.639, 9.387, 11.056], [3.841, 4.795, 5.635], [1.033, 4.197, 7.418], [7.846, 0.888, 6.746], [7.089, 0.713, 9.817], [4.576, 9.751, 9.794], [4.77, 3.497, 5.236], [6.428, 5.699, 11.704], [9.847, 1.085, 9.705], [5.465, 1.846, 16.239], [8.081, 8.376, 6.731], [1.217, 0.791, 8.068], [7.719, 4.802, 12.053], [1.856, 8.238, 7.249], [1.108, 0.849, 11.872], [0.448, 0.015, 9.231], [8.982, 2.022, 6.45], [10.392, 9.069, 8.7], [5.02, 4.873, 11.685], [5.548, 8.499, 9.729], [4.308, 10.388, 14.409], [2.26, 1.358, 6.965], [3.602, 4.779, 7.234], [3.718, 9.927, 8.458], [8.955, 0.926, 11.058], [2.317, 4.683, 5.043], [7.709, 1.979, 10.718], [0.866, 3.831, 11.17], [7.567, 8.204, 8.29], [1.594, 2.268, 5.816], [10.159, 4.002, 5.205], [4.715, 6.122, 5.313], [6.066, 3.047, 6.119], [3.533, 6.729, 10.618], [5.485, 0.588, 9.937], [0.318, 7.854, 7.724], [0.245, 6.421, 8.498], [4.158, 5.527, 14.349], [8.157, 9.908, 6.19], [2.025, 0.408, 13.068], [4.162, 3.597, 8.177], [9.98, 0.872, 12.292], [3.172, 7.962, 11.622], [7.372, 3.883, 5.595], [3.384, 2.216, 7.778], [7.768, 0.681, 8.331], [3.17, 9.232, 7.082], [5.41, 7.195, 6.323], [3.848, 4.087, 9.648], [6.761, 6.326, 10.23], [4.858, 6.862, 13.887], [5.585, 6.609, 7.838], [2.811, 0.039, 6.189], [1.412, 2.327, 11.244], [9.612, 7.793, 6.603], [8.996, 4.578, 7.479], [4.389, 8.449, 6.391], [5.712, 3.369, 7.691], [10.478, 8.806, 14.116], [4.245, 10.452, 25.529], [7.157, 5.169, 22.357], [5.717, 10.453, 24.144], [8.574, 10.446, 21.802], [2.952, 8.709, 25.901], [8.237, 6.951, 23.949], [4.166, 4.291, 19.937], [4.488, 5.228, 22.211], [3.16, 3.641, 21.831], [8.24, 3.452, 23.951], [6.086, 8.597, 18.979], [4.245, 3.452, 25.531], [6.829, 5.205, 24.435], [9.965, 6.909, 20.079], [5.905, 1.497, 20.366], [5.712, 6.953, 24.142], [0.146, 1.702, 25.952], [0.145, 8.704, 25.954], [3.209, 3.124, 18.61], [1.927, 5.23, 22.296], [4.406, 3.708, 15.144], [9.628, 1.742, 22.061], [9.809, 0.398, 16.795], [2.992, 10.453, 23.943], [5.393, 8.701, 25.957], [1.845, 8.728, 22.325], [9.497, 3.452, 25.532], [7.034, 8.617, 22.213], [1.578, 5.207, 24.43], [4.59, 1.841, 18.865], [1.906, 0.057, 16.058], [2.081, 7.346, 20.212], [1.582, 1.704, 24.428], [0.461, 6.956, 24.139], [9.798, 3.324, 20.069], [6.832, 1.702, 24.437], [1.847, 1.715, 22.348], [7.107, 1.645, 22.273], [0.742, 8.749, 20.527], [3.151, 6.96, 21.806], [5.717, 3.453, 24.144], [1.952, 10.483, 20.442], [1.581, 8.705, 24.427], [0.466, 10.454, 24.138], [0.144, 5.204, 25.954], [5.39, 5.204, 25.957], [1.99, 3.104, 20.253], [8.352, 3.362, 21.818], [9.495, 6.953, 25.531], [8.243, 10.446, 23.951], [9.504, 5.123, 21.532], [9.942, 0.009, 20.24], [6.236, 4.045, 17.843], [0.639, 1.635, 20.666], [2.99, 3.455, 23.947], [9.5, 10.45, 25.53], [8.203, 5.205, 25.905], [8.206, 1.705, 25.906], [3.326, 10.497, 21.864], [2.95, 5.209, 25.901], [4.764, 10.195, 20.382], [7.156, 10.342, 20.428], [6.83, 8.703, 24.434], [2.985, 6.962, 23.945], [0.464, 3.455, 24.139], [2.953, 1.706, 25.9], [4.242, 6.955, 25.53], [5.394, 1.702, 25.957], [8.541, 6.926, 21.821], [1.307, 6.473, 14.378], [8.203, 8.702, 25.907], [5.821, 5.265, 20.728], [0.864, 0.178, 17.377], [5.239, 9.572, 15.62], [9.64, 8.642, 21.93], [10.049, 5.134, 19.564], [8.907, 4.716, 14.461], [6.842, 10.053, 15.639], [8.277, 2.826, 16.285], [8.897, 5.162, 18.353], [10.283, 4.077, 12.338], [9.545, 6.571, 12.688], [4.75, 7.052, 20.409], [3.774, 7.772, 13.088], [7.862, 3.95, 15.192], [7.175, 6.849, 20.403], [4.366, 1.845, 21.713], [4.414, 8.676, 22.105], [6.833, 3.44, 20.449], [6.754, 2.602, 17.132], [1.528, 7.904, 11.899], [7.191, 1.574, 18.443], [3.347, 3.813, 16.792], [5.848, 8.63, 20.623], [4.555, 9.747, 17.127], [6.371, 3.959, 15.151], [3.186, 0.991, 13.828], [6.181, 6.761, 12.924], [1.059, 5.056, 18.836], [1.345, 1.608, 18.344], [0.489, 7.445, 13.314], [3.607, 2.403, 14.002], [0.912, 9.208, 18.3]]}, "structure_after_r2SCAN": {"cell_angstrom": [10.5, 10.5, 31.0], "elements": "O Si Si Si O O O Si O O O Si Si O Si O Si Si Si O Si O O Si O O O Si Si O O O O O Si O O Si O O Si O O O O Si O O Si O O O O Si O Si O O O Si Si O O Si O O O O O O O O Hf O O Hf O O O O Hf O O Hf Hf O Hf O O O Hf O Hf O O O O O Hf O Hf O O O Hf O O Hf O O Hf Hf O O Hf O O O O Hf Hf O O O O Hf O Hf O O Hf O O O Hf O O O Hf O Hf O O Hf Tc Tc O Tc O O O O O O O O Be O O O O Tc O O O Tc O O Be O O O Tc O O", "tags": "1110001111100100011011100101100111000101100000110010101100000111001000012121221112122112221111122121211122121111212222112211112222121122222211211111111111111111111111111111111", "positions_angstrom": [[2.182, 4.802, 11.469], [3.664, 5.104, 10.889], [6.406, 7.352, 9.038], [1.159, 3.825, 5.831], [6.919, 7.622, 5.847], [6.469, 1.469, 6.068], [0.056, 4.22, 9.804], [9.108, 4.926, 12.981], [5.36, 7.879, 15.181], [7.97, 10.179, 10.77], [1.27, 10.321, 10.633], [8.874, 3.632, 6.157], [10.361, 4.846, 8.332], [3.656, 9.4, 11.064], [3.841, 4.795, 5.635], [1.033, 4.197, 7.418], [7.846, 0.888, 6.746], [7.096, 0.74, 9.82], [4.583, 9.76, 9.792], [4.77, 3.497, 5.236], [6.451, 5.708, 11.731], [9.858, 1.092, 9.688], [5.652, 1.934, 16.364], [8.081, 8.376, 6.731], [1.217, 0.791, 8.068], [7.772, 4.849, 12.08], [1.856, 8.238, 7.249], [1.14, 0.919, 11.865], [0.457, 0.014, 9.237], [8.982, 2.022, 6.45], [10.392, 9.069, 8.7], [5.048, 4.867, 11.704], [5.553, 8.508, 9.72], [4.243, 10.45, 14.511], [2.26, 1.358, 6.965], [3.602, 4.779, 7.234], [3.718, 9.927, 8.458], [8.97, 0.98, 11.045], [2.317, 4.683, 5.043], [7.726, 2.022, 10.684], [0.882, 3.861, 11.162], [7.567, 8.204, 8.29], [1.594, 2.268, 5.816], [10.159, 4.002, 5.205], [4.715, 6.122, 5.313], [6.066, 3.047, 6.119], [3.569, 6.739, 10.651], [5.494, 0.598, 9.925], [0.318, 7.854, 7.724], [0.245, 6.421, 8.498], [4.151, 5.593, 14.458], [8.157, 9.908, 6.19], [2.069, 0.546, 13.075], [4.162, 3.597, 8.177], [10.006, 0.975, 12.268], [3.223, 7.973, 11.656], [7.372, 3.883, 5.595], [3.384, 2.216, 7.778], [7.768, 0.681, 8.331], [3.17, 9.232, 7.082], [5.41, 7.195, 6.323], [3.88, 4.101, 9.651], [6.764, 6.338, 10.246], [4.894, 6.882, 13.942], [5.585, 6.609, 7.838], [2.811, 0.039, 6.189], [1.45, 2.366, 11.18], [9.612, 7.793, 6.603], [8.996, 4.578, 7.479], [4.389, 8.449, 6.391], [5.712, 3.369, 7.691], [10.232, 9.091, 13.781], [4.396, 10.208, 25.76], [7.317, 4.913, 22.588], [5.868, 10.209, 24.375], [8.732, 10.236, 22.031], [3.103, 8.465, 26.132], [8.388, 6.707, 24.181], [4.296, 4.117, 20.147], [4.649, 4.985, 22.425], [3.312, 3.44, 22.056], [8.391, 3.208, 24.182], [6.299, 8.275, 19.266], [4.396, 3.208, 25.763], [6.98, 4.961, 24.667], [10.194, 6.65, 20.334], [6.049, 1.35, 20.583], [5.863, 6.709, 24.373], [0.297, 1.458, 26.183], [0.296, 8.46, 26.186], [3.371, 2.972, 18.802], [2.079, 4.997, 22.496], [4.505, 3.777, 15.308], [9.801, 1.504, 22.315], [9.921, 0.147, 16.992], [3.142, 10.209, 24.174], [5.544, 8.457, 26.188], [1.951, 8.5, 22.557], [9.648, 3.208, 25.763], [7.102, 8.279, 22.3], [1.729, 4.963, 24.661], [4.821, 1.732, 19.018], [1.978, -0.362, 16.21], [2.305, 7.161, 20.444], [1.733, 1.46, 24.66], [0.612, 6.712, 24.37], [9.956, 3.05, 20.271], [6.983, 1.458, 24.668], [1.997, 1.457, 22.571], [7.274, 1.426, 22.503], [0.874, 8.496, 20.764], [3.316, 6.726, 22.059], [5.868, 3.209, 24.376], [2.083, 10.247, 20.645], [1.732, 8.461, 24.659], [0.617, 10.21, 24.37], [0.294, 4.96, 26.186], [5.541, 4.96, 26.189], [2.184, 2.794, 20.456], [8.531, 3.125, 22.077], [9.646, 6.709, 25.763], [8.394, 10.202, 24.182], [9.725, 4.839, 21.794], [10.066, -0.215, 20.471], [6.383, 4.003, 18.148], [0.783, 1.396, 20.882], [3.14, 3.211, 24.179], [9.651, 10.206, 25.762], [8.354, 4.961, 26.136], [8.357, 1.461, 26.138], [3.402, 10.32, 22.106], [3.1, 4.965, 26.132], [4.821, 9.985, 20.474], [7.218, 10.162, 20.705], [6.981, 8.459, 24.666], [3.136, 6.718, 24.177], [0.615, 3.211, 24.37], [3.104, 1.462, 26.132], [4.393, 6.711, 25.761], [5.544, 1.458, 26.189], [8.678, 6.614, 21.979], [1.224, 7.021, 14.594], [8.354, 8.458, 26.139], [6.028, 5.004, 20.922], [0.98, -0.115, 17.549], [5.392, 9.667, 15.544], [9.712, 8.406, 22.128], [10.257, 4.868, 19.815], [8.967, 4.705, 14.512], [6.942, 10.194, 15.225], [8.313, 2.941, 16.433], [9.18, 4.926, 18.54], [10.31, 4.077, 12.344], [9.643, 6.56, 12.753], [5.011, 6.88, 20.765], [3.815, 7.789, 13.116], [7.886, 4.039, 15.332], [7.493, 6.308, 20.469], [4.525, 1.604, 21.914], [4.51, 8.545, 22.339], [7.014, 3.185, 20.677], [6.892, 2.573, 17.4], [1.561, 7.932, 11.926], [7.404, 1.445, 18.58], [3.53, 3.751, 17.012], [5.881, 8.554, 20.862], [5.04, 9.826, 17.158], [6.418, 4.175, 15.218], [3.229, 1.11, 13.878], [6.193, 6.77, 12.939], [1.296, 4.779, 19.145], [1.534, 1.316, 18.449], [0.426, 7.665, 13.304], [3.727, 2.48, 14.119], [0.991, 8.951, 18.528]]}, "run_times": ["melt and quench of 2 cells with the learned potential PET-MAD, 64 runs (175 atoms): 2,237 to 7,540 s each on 4 vCPUs (AMD EPYC, Intel Xeon).", "r²SCAN relaxation, 126 runs (175 atoms): 213 to 1,659 s each on 16 vCPUs (AMD EPYC, Intel Xeon).", "HSE06 single point, 3 runs (175 atoms): 982 to 1,616 s each on 16 vCPUs (AMD EPYC, Intel Xeon)."]}